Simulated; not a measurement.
{"formula": "MnVF6", "space_group": "P-1", "property": "effective masses", "method": {"name": "r²SCAN+U without spin–orbit coupling or phonons, as the bare bands' conductivity masses, averaged over each edge's carriers at 300 K", "program": "The DFT code and BoltzTraP2 26.3.1"}, "notes": ["A carrier's mass is the harmonic mean over directions.", "The distance to the next band is the least at one k-point, among the states within 0.1 eV of the edge.", "The moments are held in their order, which a real crystal may have lost at 300 K. Another order, even of nearly the same energy, can halve or double a heavy mass.", "Values are capped at 50 mₑ. A heavier mass is only rough, and the interpolation's noise can make it far too light.", "These masses can depend strongly on the U, and with the same U two codes differed by a quarter in one of our tests. Real carriers in such a crystal may hop as small polarons, which are left out.", "The remaining notes are on the crystal's structure and ground state.", "The crystal's structure is within 0.1 Å of space group R-3.", "In our tests on five chlorides and bromides, the gap in r²SCAN with a U was up to 1.5 eV too narrow. We have tested no fluoride, whose gap may be several eV too narrow.", "r²SCAN+U can choose the wrong magnetic order, or give one to a crystal that really has none."], "caution": "Some of these results are doubtful; see the notes after them.", "structure": {"cell": {"a": 5.118, "b": 5.134, "c": 5.472, "alpha": 62.54, "beta": 62.11, "gamma": 60.4}, "sites": [["Mn", "1a", 0, 0, 0], ["V", "1h", 0.5, 0.5, 0.5], ["F", "2i", 0.1451, 0.733, 0.7368], ["F", "2i", 0.2704, 0.6183, 0.2642], ["F", "2i", 0.3885, 0.1507, 0.7319]], "relaxed_in": "r²SCAN+U (U = 1.7 eV on Mn and 1 eV on V)", "starting_structure": "a calculated one from the Alexandria database"}, "values": {"electron_mass_mₑ": 12, "electron_masses_by_direction_mₑ": {"at 15° from a": 5.7, "at 14° from [01−1]": 15, "at 4° from [1−1−1]": "over 50"}, "electron_density_of_states_mass_mₑ": 13, "effective_density_of_conduction_states_at_300_K_per_cm3": 1.2e+21, "distance_to_the_next_conduction_band_of_its_spin_eV": 0.02, "hole_mass_mₑ": 5.6, "hole_masses_by_direction_mₑ": {"at 18° from [1−1−1]": 4.4, "at 22° from [11−1]": 5.9, "at 2° from [1−11]": 7.2}, "hole_density_of_states_mass_mₑ": 8.3, "effective_density_of_valence_states_at_300_K_per_cm3": 6e+20, "distance_to_the_next_valence_band_of_its_spin_eV": 0.04}, "ground_state": {"method": "r²SCAN+U", "program": "dft", "energy_above_hull_meV_per_atom": 0, "magnetic_order": "antiferromagnetic"}, "notes_on_the_results": {"notes": ["Electrons: 5.71 mₑ at 15° from a, 14.7 at 14° from [01−1] and 150 at 4° from [1−1−1], with a harmonic mean of 12.0. Their density-of-states mass, with all bands and valleys, is 12.9 mₑ. At the edge's own wavevector, the next band of its spin lies 0.11 eV higher. Among the states within 0.1 eV of the edge, that vertical distance falls to about 0.02 eV.", "The gap of these bands, 1.18 eV, is well under HSE06's, 2.43, but HSE06 can overstate the gaps of such compounds, so either may be the nearer.", "The magnetic cell is twice as large as the crystal's primitive cell. That folds the bands, so the next band can be the same one, brought from another wavevector."], "on_the_method": {"known_error": "We have no test on magnets or on bands as narrow as its electrons' and holes', whose masses depend strongly on the functional and the U, and whose real carriers often hop as small polarons."}}, "run_times": {"this_property": ["r²SCAN+U single point with band energies, 5 runs (16 atoms, 192 k-points, spin-polarised): from 22 s (bands at 132 k-points) to 59 s (bands at 320 k-points) on 16 vCPUs (AMD EPYC), summing to 3.4 min.", "BoltzTraP2, band interpolation and Boltzmann transport (16 atoms, 10 bands, 678 irreducible k-points): 14 s on 4 vCPUs (AMD EPYC).", "Together these used 55 vCPU-minutes."]}}